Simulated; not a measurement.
{"series": "A molecule breaks one of a surface atom's bonds (the proton's relay: none; the surface: Si(111), with one H on each top Si atom; the site: 1; the bond: to *Si (a back bond); the atom's end groups: (CH₃); the atom's bonds to the solid: 3)", "what_changes": "the etchant", "about": "These values are gathered from the members' own records, and the series may have further members that aren't given here. A pair of members is compared in the methods that have both. The methods disagree on it if two put it in opposite orders, each by more than any stated margin, and it's otherwise too close to tell if one is within that margin. Signs are counted likewise. A percentage is null where the mean size is within the margin. Agreement between methods doesn't show that they're right.", "quantities": [{"quantity": "the barrier from the lowest earlier minimum on the surface to the saddle, in eV", "methods_and_checks": ["Plane-wave PAW DFT on slabs in VASP 6.6.1, with no zero-point terms. A learned potential proposed the structures, r²SCAN+rVV10 converged them, and any other method is a single point on those. Where 17 saddles from the same search were set against experiments, mostly for small molecules on silicon and metals, r²SCAN+rVV10's energy from the gas was off by 0.38 eV on average (70% of their mean size), and too low in 16. Against seven measured activation energies of eliminations from silanes, halodisilanes and germanes in the gas, r²SCAN+rVV10 with zero-point terms was off by 0.18 eV on average (8%), and missed our mark on the changes between like reactions (0.28 eV off, or about 100% of their mean size). On those molecules ωB97M-V (7%) and CCSD(T) (5%) met our marks. The highest step of one atom's removal didn't predict the measured activation energies of eight whole etches of Si and SiO₂, and missed our mark. Three of those, all by halogens or their atoms, had a stage for which no path to a stable product was found, and the other five were off by 0.8 eV on average (about 80%). These checks, and any counts of repeated searches, are from calculations in our DFT code, another code. The quickest 26 of 28 steps that were searched afresh in both codes had the same sort of outcome, though in one a search found only a part of the path. Their r²SCAN+rVV10 barriers and other energies differed by a mean 0.018 eV (under 2%), and by at most 0.05 eV but for two reaction energies (0.13 and 0.28 eV), whose searches probably found different products. The other 2 weren't compared. RPBE has no dispersion term, so can put a state that dispersion binds, as it does a large adsorbed molecule, far too high. The methods' agreement is therefore also counted without it. A value “on a cluster” is a hybrid's on the slab, corrected to the named method on a cluster that is cut from it, and so isn't independent of that hybrid's."], "members": [{"member": "HCl", "note": "Its own record lists a doubt.", "r²SCAN+rVV10": 1.81, "CCSD(T) on a cluster": 2.11, "HSE06-D3(BJ)": 1.95, "rev-vdW-DF2": 1.68, "RPBE": 2.14, "ωB97M-V on a cluster": 1.99}, {"member": "HF", "note": "Its own record lists a doubt.", "r²SCAN+rVV10": 1.97, "CCSD(T) on a cluster": 2.36, "HSE06-D3(BJ)": 2.23, "rev-vdW-DF2": 1.88, "RPBE": 2.19, "ωB97M-V on a cluster": 2.19}, {"member": "H₂O", "r²SCAN+rVV10": 2.05, "CCSD(T) on a cluster": 2.31, "HSE06-D3(BJ)": 2.17, "rev-vdW-DF2": 2.02, "RPBE": 2.4, "ωB97M-V on a cluster": 2.16}], "agreement": {"margin": 0.03, "all methods but CCSD(T) on a cluster and RPBE and ωB97M-V on a cluster": {"on_each_member's_sign": {"agree": 3, "disagree": 0}, "on_each_pair's_order": {"agree": 2, "disagree": 1}}, "all methods": {"on_each_member's_sign": {"agree": 3, "disagree": 0}, "on_each_pair's_order": {"agree": 2, "disagree": 1}}, "HSE06-D3(BJ) against r²SCAN+rVV10": {"on_each_member's_sign": {"agree": 3, "disagree": 0}, "on_each_pair's_order": {"agree": 2, "disagree": 1}, "mean_difference": 0.173, "mean_absolute_difference_as_percent_of_the_mean_size": 8.9, "mean_absolute_difference_in_changes_between_members_as_percent_of_their_mean_size": 58.3}, "rev-vdW-DF2 against r²SCAN+rVV10": {"on_each_member's_sign": {"agree": 3, "disagree": 0}, "on_each_pair's_order": {"agree": 3, "disagree": 0}, "mean_difference": -0.0833, "mean_absolute_difference_as_percent_of_the_mean_size": 4.3, "mean_absolute_difference_in_changes_between_members_as_percent_of_their_mean_size": 41.7}, "CCSD(T) on a cluster against r²SCAN+rVV10": {"on_each_member's_sign": {"agree": 3, "disagree": 0}, "on_each_pair's_order": {"agree": 2, "disagree": 1}, "mean_difference": 0.317, "mean_absolute_difference_as_percent_of_the_mean_size": 16.3, "mean_absolute_difference_in_changes_between_members_as_percent_of_their_mean_size": 54.2}, "RPBE against r²SCAN+rVV10": {"on_each_member's_sign": {"agree": 3, "disagree": 0}, "on_each_pair's_order": {"agree": 3, "disagree": 0}, "mean_difference": 0.3, "mean_absolute_difference_as_percent_of_the_mean_size": 15.4, "mean_absolute_difference_in_changes_between_members_as_percent_of_their_mean_size": 54.2}, "ωB97M-V on a cluster against r²SCAN+rVV10": {"on_each_member's_sign": {"agree": 3, "disagree": 0}, "on_each_pair's_order": {"agree": 2, "disagree": 0, "too_close_to_tell": 1}, "mean_difference": 0.17, "mean_absolute_difference_as_percent_of_the_mean_size": 8.7, "mean_absolute_difference_in_changes_between_members_as_percent_of_their_mean_size": 45.8}}}, {"quantity": "the largest rise on the whole way from the reactants to the products, any desorption included, in eV", "methods_and_checks": ["Plane-wave PAW DFT on slabs in VASP 6.6.1, with no zero-point terms. A learned potential proposed the structures, r²SCAN+rVV10 converged them, and any other method is a single point on those. Where 17 saddles from the same search were set against experiments, mostly for small molecules on silicon and metals, r²SCAN+rVV10's energy from the gas was off by 0.38 eV on average (70% of their mean size), and too low in 16. Against seven measured activation energies of eliminations from silanes, halodisilanes and germanes in the gas, r²SCAN+rVV10 with zero-point terms was off by 0.18 eV on average (8%), and missed our mark on the changes between like reactions (0.28 eV off, or about 100% of their mean size). On those molecules ωB97M-V (7%) and CCSD(T) (5%) met our marks. The highest step of one atom's removal didn't predict the measured activation energies of eight whole etches of Si and SiO₂, and missed our mark. Three of those, all by halogens or their atoms, had a stage for which no path to a stable product was found, and the other five were off by 0.8 eV on average (about 80%). These checks, and any counts of repeated searches, are from calculations in our DFT code, another code. The quickest 26 of 28 steps that were searched afresh in both codes had the same sort of outcome, though in one a search found only a part of the path. Their r²SCAN+rVV10 barriers and other energies differed by a mean 0.018 eV (under 2%), and by at most 0.05 eV but for two reaction energies (0.13 and 0.28 eV), whose searches probably found different products. The other 2 weren't compared. RPBE has no dispersion term, so can put a state that dispersion binds, as it does a large adsorbed molecule, far too high. The methods' agreement is therefore also counted without it. A value “on a cluster” is a hybrid's on the slab, corrected to the named method on a cluster that is cut from it, and so isn't independent of that hybrid's."], "members": [{"member": "HCl", "note": "Its own record lists a doubt.", "r²SCAN+rVV10": 1.81, "CCSD(T) on a cluster": 2.11, "HSE06-D3(BJ)": 1.95, "rev-vdW-DF2": 1.68, "RPBE": 2.17, "ωB97M-V on a cluster": 1.99}, {"member": "HF", "note": "Its own record lists a doubt.", "r²SCAN+rVV10": 1.97, "CCSD(T) on a cluster": 2.36, "HSE06-D3(BJ)": 2.23, "rev-vdW-DF2": 1.88, "RPBE": 2.19, "ωB97M-V on a cluster": 2.19}, {"member": "H₂O", "r²SCAN+rVV10": 2.05, "CCSD(T) on a cluster": 2.31, "HSE06-D3(BJ)": 2.17, "rev-vdW-DF2": 2.02, "RPBE": 2.4, "ωB97M-V on a cluster": 2.16}], "agreement": {"margin": 0.03, "all methods but CCSD(T) on a cluster and RPBE and ωB97M-V on a cluster": {"on_each_member's_sign": {"agree": 3, "disagree": 0}, "on_each_pair's_order": {"agree": 2, "disagree": 1}}, "all methods": {"on_each_member's_sign": {"agree": 3, "disagree": 0}, "on_each_pair's_order": {"agree": 1, "disagree": 1, "too_close_to_tell": 1}}, "HSE06-D3(BJ) against r²SCAN+rVV10": {"on_each_member's_sign": {"agree": 3, "disagree": 0}, "on_each_pair's_order": {"agree": 2, "disagree": 1}, "mean_difference": 0.173, "mean_absolute_difference_as_percent_of_the_mean_size": 8.9, "mean_absolute_difference_in_changes_between_members_as_percent_of_their_mean_size": 58.3}, "rev-vdW-DF2 against r²SCAN+rVV10": {"on_each_member's_sign": {"agree": 3, "disagree": 0}, "on_each_pair's_order": {"agree": 3, "disagree": 0}, "mean_difference": -0.0833, "mean_absolute_difference_as_percent_of_the_mean_size": 4.3, "mean_absolute_difference_in_changes_between_members_as_percent_of_their_mean_size": 41.7}, "CCSD(T) on a cluster against r²SCAN+rVV10": {"on_each_member's_sign": {"agree": 3, "disagree": 0}, "on_each_pair's_order": {"agree": 2, "disagree": 1}, "mean_difference": 0.317, "mean_absolute_difference_as_percent_of_the_mean_size": 16.3, "mean_absolute_difference_in_changes_between_members_as_percent_of_their_mean_size": 54.2}, "RPBE against r²SCAN+rVV10": {"on_each_member's_sign": {"agree": 3, "disagree": 0}, "on_each_pair's_order": {"agree": 2, "disagree": 0, "too_close_to_tell": 1}, "mean_difference": 0.31, "mean_absolute_difference_as_percent_of_the_mean_size": 16.0, "mean_absolute_difference_in_changes_between_members_as_percent_of_their_mean_size": 58.3}, "ωB97M-V on a cluster against r²SCAN+rVV10": {"on_each_member's_sign": {"agree": 3, "disagree": 0}, "on_each_pair's_order": {"agree": 2, "disagree": 0, "too_close_to_tell": 1}, "mean_difference": 0.17, "mean_absolute_difference_as_percent_of_the_mean_size": 8.7, "mean_absolute_difference_in_changes_between_members_as_percent_of_their_mean_size": 45.8}}}, {"quantity": "the saddle's energy from the gas, in eV", "methods_and_checks": ["Plane-wave PAW DFT on slabs in VASP 6.6.1, with no zero-point terms. A learned potential proposed the structures, r²SCAN+rVV10 converged them, and any other method is a single point on those. Where 17 saddles from the same search were set against experiments, mostly for small molecules on silicon and metals, r²SCAN+rVV10's energy from the gas was off by 0.38 eV on average (70% of their mean size), and too low in 16. Against seven measured activation energies of eliminations from silanes, halodisilanes and germanes in the gas, r²SCAN+rVV10 with zero-point terms was off by 0.18 eV on average (8%), and missed our mark on the changes between like reactions (0.28 eV off, or about 100% of their mean size). On those molecules ωB97M-V (7%) and CCSD(T) (5%) met our marks. The highest step of one atom's removal didn't predict the measured activation energies of eight whole etches of Si and SiO₂, and missed our mark. Three of those, all by halogens or their atoms, had a stage for which no path to a stable product was found, and the other five were off by 0.8 eV on average (about 80%). These checks, and any counts of repeated searches, are from calculations in our DFT code, another code. The quickest 26 of 28 steps that were searched afresh in both codes had the same sort of outcome, though in one a search found only a part of the path. Their r²SCAN+rVV10 barriers and other energies differed by a mean 0.018 eV (under 2%), and by at most 0.05 eV but for two reaction energies (0.13 and 0.28 eV), whose searches probably found different products. The other 2 weren't compared. RPBE has no dispersion term, so can put a state that dispersion binds, as it does a large adsorbed molecule, far too high. The methods' agreement is therefore also counted without it. A value “on a cluster” is a hybrid's on the slab, corrected to the named method on a cluster that is cut from it, and so isn't independent of that hybrid's."], "members": [{"member": "HCl", "note": "Its own record lists a doubt.", "r²SCAN+rVV10": 1.66, "CCSD(T) on a cluster": 1.96, "HSE06-D3(BJ)": 1.76, "rev-vdW-DF2": 1.52, "RPBE": 2.17, "ωB97M-V on a cluster": 1.84}, {"member": "HF", "note": "Its own record lists a doubt.", "r²SCAN+rVV10": 1.8, "CCSD(T) on a cluster": 2.24, "HSE06-D3(BJ)": 2.07, "rev-vdW-DF2": 1.72, "RPBE": 2.17, "ωB97M-V on a cluster": 2.06}, {"member": "H₂O", "r²SCAN+rVV10": 1.92, "CCSD(T) on a cluster": 2.21, "HSE06-D3(BJ)": 2.04, "rev-vdW-DF2": 1.9, "RPBE": 2.43, "ωB97M-V on a cluster": 2.05}], "agreement": {"margin": 0.03, "all methods but CCSD(T) on a cluster and RPBE and ωB97M-V on a cluster": {"on_each_member's_sign": {"agree": 3, "disagree": 0}, "on_each_pair's_order": {"agree": 2, "disagree": 0, "too_close_to_tell": 1}}, "all methods": {"on_each_member's_sign": {"agree": 3, "disagree": 0}, "on_each_pair's_order": {"agree": 1, "disagree": 0, "too_close_to_tell": 2}}, "HSE06-D3(BJ) against r²SCAN+rVV10": {"on_each_member's_sign": {"agree": 3, "disagree": 0}, "on_each_pair's_order": {"agree": 2, "disagree": 0, "too_close_to_tell": 1}, "mean_difference": 0.163, "mean_absolute_difference_as_percent_of_the_mean_size": 9.1, "mean_absolute_difference_in_changes_between_members_as_percent_of_their_mean_size": 65.4}, "rev-vdW-DF2 against r²SCAN+rVV10": {"on_each_member's_sign": {"agree": 3, "disagree": 0}, "on_each_pair's_order": {"agree": 3, "disagree": 0}, "mean_difference": -0.08, "mean_absolute_difference_as_percent_of_the_mean_size": 4.5, "mean_absolute_difference_in_changes_between_members_as_percent_of_their_mean_size": 46.2}, "CCSD(T) on a cluster against r²SCAN+rVV10": {"on_each_member's_sign": {"agree": 3, "disagree": 0}, "on_each_pair's_order": {"agree": 2, "disagree": 0, "too_close_to_tell": 1}, "mean_difference": 0.343, "mean_absolute_difference_as_percent_of_the_mean_size": 19.1, "mean_absolute_difference_in_changes_between_members_as_percent_of_their_mean_size": 57.7}, "RPBE against r²SCAN+rVV10": {"on_each_member's_sign": {"agree": 3, "disagree": 0}, "on_each_pair's_order": {"agree": 2, "disagree": 0, "too_close_to_tell": 1}, "mean_difference": 0.463, "mean_absolute_difference_as_percent_of_the_mean_size": 25.8, "mean_absolute_difference_in_changes_between_members_as_percent_of_their_mean_size": 53.8}, "ωB97M-V on a cluster against r²SCAN+rVV10": {"on_each_member's_sign": {"agree": 3, "disagree": 0}, "on_each_pair's_order": {"agree": 2, "disagree": 0, "too_close_to_tell": 1}, "mean_difference": 0.19, "mean_absolute_difference_as_percent_of_the_mean_size": 10.6, "mean_absolute_difference_in_changes_between_members_as_percent_of_their_mean_size": 50.0}}}, {"quantity": "the adsorption energy, in eV", "methods_and_checks": ["Plane-wave PAW DFT on slabs in VASP 6.6.1, with no zero-point terms. A learned potential proposed the structures, r²SCAN+rVV10 converged them, and any other method is a single point on those. Where 17 saddles from the same search were set against experiments, mostly for small molecules on silicon and metals, r²SCAN+rVV10's energy from the gas was off by 0.38 eV on average (70% of their mean size), and too low in 16. Against seven measured activation energies of eliminations from silanes, halodisilanes and germanes in the gas, r²SCAN+rVV10 with zero-point terms was off by 0.18 eV on average (8%), and missed our mark on the changes between like reactions (0.28 eV off, or about 100% of their mean size). On those molecules ωB97M-V (7%) and CCSD(T) (5%) met our marks. The highest step of one atom's removal didn't predict the measured activation energies of eight whole etches of Si and SiO₂, and missed our mark. Three of those, all by halogens or their atoms, had a stage for which no path to a stable product was found, and the other five were off by 0.8 eV on average (about 80%). These checks, and any counts of repeated searches, are from calculations in our DFT code, another code. The quickest 26 of 28 steps that were searched afresh in both codes had the same sort of outcome, though in one a search found only a part of the path. Their r²SCAN+rVV10 barriers and other energies differed by a mean 0.018 eV (under 2%), and by at most 0.05 eV but for two reaction energies (0.13 and 0.28 eV), whose searches probably found different products. The other 2 weren't compared. RPBE has no dispersion term, so can put a state that dispersion binds, as it does a large adsorbed molecule, far too high. The methods' agreement is therefore also counted without it. A value “on a cluster” is a hybrid's on the slab, corrected to the named method on a cluster that is cut from it, and so isn't independent of that hybrid's."], "members": [{"member": "HCl", "note": "Its own record lists a doubt.", "r²SCAN+rVV10": -0.14, "CCSD(T) on a cluster": -0.15, "HSE06-D3(BJ)": -0.19, "rev-vdW-DF2": -0.16, "RPBE": 0.03, "ωB97M-V on a cluster": -0.15}, {"member": "HF", "note": "Its own record lists a doubt.", "r²SCAN+rVV10": -0.17, "CCSD(T) on a cluster": -0.11, "HSE06-D3(BJ)": -0.16, "rev-vdW-DF2": -0.16, "RPBE": -0.02, "ωB97M-V on a cluster": -0.13}, {"member": "H₂O", "r²SCAN+rVV10": -0.13, "CCSD(T) on a cluster": -0.11, "HSE06-D3(BJ)": -0.13, "rev-vdW-DF2": -0.13, "RPBE": 0.03, "ωB97M-V on a cluster": -0.11}], "agreement": {"margin": 0.03, "all methods but CCSD(T) on a cluster and RPBE and ωB97M-V on a cluster": {"on_each_member's_sign": {"agree": 3, "disagree": 0}, "on_each_pair's_order": {"agree": 0, "disagree": 0, "too_close_to_tell": 3}}, "all methods": {"on_each_member's_sign": {"agree": 0, "disagree": 0, "too_close_to_tell": 3}, "on_each_pair's_order": {"agree": 0, "disagree": 1, "too_close_to_tell": 2}}, "HSE06-D3(BJ) against r²SCAN+rVV10": {"on_each_member's_sign": {"agree": 3, "disagree": 0}, "on_each_pair's_order": {"agree": 0, "disagree": 0, "too_close_to_tell": 3}, "mean_difference": -0.0133, "mean_absolute_difference_as_percent_of_the_mean_size": 13.6, "mean_absolute_difference_in_changes_between_members_as_percent_of_their_mean_size": null}, "rev-vdW-DF2 against r²SCAN+rVV10": {"on_each_member's_sign": {"agree": 3, "disagree": 0}, "on_each_pair's_order": {"agree": 0, "disagree": 0, "too_close_to_tell": 3}, "mean_difference": -0.00333, "mean_absolute_difference_as_percent_of_the_mean_size": 6.8, "mean_absolute_difference_in_changes_between_members_as_percent_of_their_mean_size": null}, "CCSD(T) on a cluster against r²SCAN+rVV10": {"on_each_member's_sign": {"agree": 3, "disagree": 0}, "on_each_pair's_order": {"agree": 0, "disagree": 0, "too_close_to_tell": 3}, "mean_difference": 0.0233, "mean_absolute_difference_as_percent_of_the_mean_size": 20.5, "mean_absolute_difference_in_changes_between_members_as_percent_of_their_mean_size": null}, "RPBE against r²SCAN+rVV10": {"on_each_member's_sign": {"agree": 0, "disagree": 0, "too_close_to_tell": 3}, "on_each_pair's_order": {"agree": 1, "disagree": 0, "too_close_to_tell": 2}, "mean_difference": 0.16, "mean_absolute_difference_as_percent_of_the_mean_size": 109.1, "mean_absolute_difference_in_changes_between_members_as_percent_of_their_mean_size": null}, "ωB97M-V on a cluster against r²SCAN+rVV10": {"on_each_member's_sign": {"agree": 3, "disagree": 0}, "on_each_pair's_order": {"agree": 0, "disagree": 0, "too_close_to_tell": 3}, "mean_difference": 0.0167, "mean_absolute_difference_as_percent_of_the_mean_size": 15.9, "mean_absolute_difference_in_changes_between_members_as_percent_of_their_mean_size": null}}}, {"quantity": "the reaction energy, in eV", "methods_and_checks": ["Plane-wave PAW DFT on slabs in VASP 6.6.1, with no zero-point terms. A learned potential proposed the structures, r²SCAN+rVV10 converged them, and any other method is a single point on those. Where 17 saddles from the same search were set against experiments, mostly for small molecules on silicon and metals, r²SCAN+rVV10's energy from the gas was off by 0.38 eV on average (70% of their mean size), and too low in 16. Against seven measured activation energies of eliminations from silanes, halodisilanes and germanes in the gas, r²SCAN+rVV10 with zero-point terms was off by 0.18 eV on average (8%), and missed our mark on the changes between like reactions (0.28 eV off, or about 100% of their mean size). On those molecules ωB97M-V (7%) and CCSD(T) (5%) met our marks. The highest step of one atom's removal didn't predict the measured activation energies of eight whole etches of Si and SiO₂, and missed our mark. Three of those, all by halogens or their atoms, had a stage for which no path to a stable product was found, and the other five were off by 0.8 eV on average (about 80%). These checks, and any counts of repeated searches, are from calculations in our DFT code, another code. The quickest 26 of 28 steps that were searched afresh in both codes had the same sort of outcome, though in one a search found only a part of the path. Their r²SCAN+rVV10 barriers and other energies differed by a mean 0.018 eV (under 2%), and by at most 0.05 eV but for two reaction energies (0.13 and 0.28 eV), whose searches probably found different products. The other 2 weren't compared. RPBE has no dispersion term, so can put a state that dispersion binds, as it does a large adsorbed molecule, far too high. The methods' agreement is therefore also counted without it. A value “on a cluster” is a hybrid's on the slab, corrected to the named method on a cluster that is cut from it, and so isn't independent of that hybrid's."], "members": [{"member": "HCl", "note": "Its own record lists a doubt.", "r²SCAN+rVV10": 0.24, "CCSD(T) on a cluster": 0.28, "HSE06-D3(BJ)": 0.27, "rev-vdW-DF2": 0.24, "RPBE": 0.88, "ωB97M-V on a cluster": 0.13}, {"member": "HF", "note": "Its own record lists a doubt. It's to the lowest product found. The path's own is -0.21 eV in r²SCAN+rVV10. ", "r²SCAN+rVV10": -0.31, "HSE06-D3(BJ)": -0.1, "rev-vdW-DF2": -0.21, "RPBE": 0.25}, {"member": "H₂O", "r²SCAN+rVV10": 0.24, "CCSD(T) on a cluster": 0.32, "HSE06-D3(BJ)": 0.41, "rev-vdW-DF2": 0.3, "RPBE": 0.86, "ωB97M-V on a cluster": 0.19}], "agreement": {"margin": 0.03, "all methods but CCSD(T) on a cluster and RPBE and ωB97M-V on a cluster": {"on_each_member's_sign": {"agree": 3, "disagree": 0}, "on_each_pair's_order": {"agree": 2, "disagree": 0, "too_close_to_tell": 1}}, "all methods": {"on_each_member's_sign": {"agree": 2, "disagree": 1}, "on_each_pair's_order": {"agree": 2, "disagree": 0, "too_close_to_tell": 1}}, "HSE06-D3(BJ) against r²SCAN+rVV10": {"on_each_member's_sign": {"agree": 3, "disagree": 0}, "on_each_pair's_order": {"agree": 2, "disagree": 0, "too_close_to_tell": 1}, "mean_difference": 0.137, "mean_absolute_difference_as_percent_of_the_mean_size": 51.9, "mean_absolute_difference_in_changes_between_members_as_percent_of_their_mean_size": 32.7}, "rev-vdW-DF2 against r²SCAN+rVV10": {"on_each_member's_sign": {"agree": 3, "disagree": 0}, "on_each_pair's_order": {"agree": 2, "disagree": 0, "too_close_to_tell": 1}, "mean_difference": 0.0533, "mean_absolute_difference_as_percent_of_the_mean_size": 20.3, "mean_absolute_difference_in_changes_between_members_as_percent_of_their_mean_size": 18.2}, "RPBE against r²SCAN+rVV10": {"on_each_member's_sign": {"agree": 2, "disagree": 1}, "on_each_pair's_order": {"agree": 2, "disagree": 0, "too_close_to_tell": 1}, "mean_difference": 0.607, "mean_absolute_difference_as_percent_of_the_mean_size": 230.4, "mean_absolute_difference_in_changes_between_members_as_percent_of_their_mean_size": 14.5}, "CCSD(T) on a cluster against r²SCAN+rVV10": {"on_each_member's_sign": {"agree": 2, "disagree": 0}, "on_each_pair's_order": {"agree": 0, "disagree": 0, "too_close_to_tell": 1}, "mean_difference": 0.06, "mean_absolute_difference_as_percent_of_the_mean_size": 25.0, "mean_absolute_difference_in_changes_between_members_as_percent_of_their_mean_size": null}, "ωB97M-V on a cluster against r²SCAN+rVV10": {"on_each_member's_sign": {"agree": 2, "disagree": 0}, "on_each_pair's_order": {"agree": 0, "disagree": 0, "too_close_to_tell": 1}, "mean_difference": -0.08, "mean_absolute_difference_as_percent_of_the_mean_size": 33.3, "mean_absolute_difference_in_changes_between_members_as_percent_of_their_mean_size": null}}}]}